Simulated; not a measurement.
{"material": "amorphous SiO₂/largely crystalline HfO₂ with an oxide layer of 50% B and 50% Lu", "family": "dipole layers between amorphous silica and largely crystalline hafnia", "design": {"dopant": "B", "codopant": "Lu", "share": 50}, "added_cations_1e14_per_cm2": {"B": 3.63, "Lu": 3.63}, "method": "Learned potentials made this structure. NEP89 quenched the two films, and PET-MAD relaxed them, and then, with every mass set to 25 u, melted the middle of the stack at 5000 K, held it at 3200 K for 4.5 ps, cooled it to 1400 K in 9 ps and then to 100 K, and relaxed it. r²SCAN at 500 eV (PAW, Γ point, dipole correction) then relaxed it for up to 12 steps, towards 0.12 eV/Å. Atoms tagged 0 stayed where the potentials put them, and those tagged 2 moved as one body. The undoped stacks' and crystalline oxides' values were calculated beforehand in the DFT code, with the same PAW files. A threshold shift is the vacuum step of a blank, which is the same stack with a layer of HfO₂, less this stack's.", "check_against_measurements": "This method missed its check: for six elements, differences between mean shifts were 0.32 V off, where 0.25 was allowed and predicting no change gives 0.44. That supports a large change's direction, and not its size. The other quantities are unchecked. No measured shift was compared for B. No measured shift was compared for Lu.", "limits": "There is no silicon channel, gate metal or fixed charge, and the layer was put at the interface by hand. The potentials have no explicit long-range electrostatics. PET-MAD's energies favour large dipoles more than r²SCAN's do, so it probably exaggerates differences between layers. The slab's free faces can set its gap. The melt's height is fixed by an assumed volume for each oxide, which the added thickness mostly repeats.", "note": "This is one small glass. Its step scatters from glass to glass by 0.6 to 1.2 V, depending on the layer, so only the mean of many is a prediction. A state's shares are as the DFT code divides it among the atoms, and another division would give other shares.", "zero_of_the_shifts": "The blank only adds HfO₂ to HfO₂, which should shift nothing, yet its vacuum step lies 0.26 ± 0.05 V from that of the stack with no layer, for an unknown cause. So the zero of these shifts is unsure by about that much, and those from the blank were mostly more negative than the measured ones. This layer's mean shift is negative from the blank and positive from the stack with no layer, so the calculation doesn't show which way it moves a threshold.", "threshold_shift_of_all_cells_V": {"mean": -0.141, "standard_error": 0.079, "cells": 125, "mean_from_the_stack_with_no_layer": 0.133}, "r2SCAN": {"vacuum_step_hafnia_less_silica_eV": -0.238, "slab_gap_eV": 4.092, "highest_filled_state_shares": {"Si": 0.02, "O": 0.93, "Hf": 0.02, "B": 0.01, "Lu": 0.03}, "lowest_empty_state_shares": {"Si": 0.35, "O": 0.63, "Hf": 0.0, "B": 0.0, "Lu": 0.02}, "threshold_shift_V": -1.01, "largest_force_left_eV_per_angstrom": 0.092, "dopants": {"B": {"effective_coordination_number": 3.22, "oxygen_bond_angstrom": 1.401, "share_of_its_oxygens_on_Si": 0.17, "share_of_its_oxygens_on_Hf": 0.58}, "Lu": {"effective_coordination_number": 5.13, "oxygen_bond_angstrom": 2.224, "share_of_its_oxygens_on_Si": 0.55, "share_of_its_oxygens_on_Hf": 0.45}}, "Si_O_Si_bridges": 38, "oxygens_on_one_Si": 19, "O_O_bonds": 0}, "structure_from_the_learned_potentials": {"cell_angstrom": [10.5, 10.5, 29.0], "elements": "Si O O O O O O Si O Si O O Si O Si Si O O O O O O O Si O Si Si Si O Si O O Si O Si O O O Si Si O O O O O O Si Si O O O O O O Si Si O O O O O Si Si O O O O Si O Si O Si Hf O O Hf O O Hf Hf Hf O O Hf O O Hf O O O O O O Hf Hf O O Hf O O O O O O O O Hf O O Hf O O Hf Hf O O Hf O O O O O O Hf O Hf O O O Hf O O O Hf Hf Hf Hf O O O O O Hf Hf B B B O Lu O O O Lu O O O O O Lu O Lu O O B", "tags": "11101010101011101001100101010110001111101001011000011100110100110100000121111222111222112121221211121112111222122122121122212111121221212121222211111111111111111111", "positions_angstrom": [[9.56, 8.708, 13.513], [2.376, 0.671, 11.693], [1.857, 6.196, 11.675], [4.388, 4.452, 6.281], [3.104, 8.497, 11.694], [7.135, 4.186, 6.214], [0.655, 8.919, 13.547], [8.097, 5.47, 6.59], [8.95, 5.045, 12.611], [2.338, 1.19, 6.026], [6.437, 1.203, 10.011], [5.652, 2.505, 7.659], [4.741, 6.67, 9.389], [5.13, 6.061, 10.772], [6.14, 4.992, 14.928], [0.326, 8.301, 8.651], [3.532, 0.035, 16.146], [5.387, 7.601, 8.259], [7.51, 8.94, 7.192], [7.366, 0.17, 12.269], [0.001, 3.614, 14.879], [2.685, 3.723, 7.994], [7.8, 0.941, 7.783], [8.273, 8.099, 10.544], [9.202, 10.196, 5.637], [7.614, 4.194, 12.374], [0.176, 9.542, 5.968], [2.278, 7.458, 10.756], [9.549, 5.746, 5.889], [2.527, 2.152, 11.051], [8.914, 8.264, 12.047], [5.148, 8.707, 5.997], [6.307, 1.23, 8.43], [0.181, 9.492, 7.583], [3.43, 10.02, 12.118], [7.37, 4.16, 10.7], [9.383, 8.338, 9.413], [3.171, 6.919, 9.426], [7.432, 5.206, 9.455], [5.132, 10.328, 6.253], [8.734, 9.844, 14.376], [1.743, 5.409, 6.053], [5.978, 4.854, 8.495], [1.31, 8.436, 9.904], [0.517, 6.892, 7.86], [3.54, 1.998, 9.737], [4.02, 0.816, 14.826], [0.481, 6.482, 6.286], [0.49, 7.967, 5.501], [2.345, 2.781, 5.568], [3.814, 0.568, 5.708], [6.988, 9.082, 10.325], [0.709, 6.22, 15.552], [7.639, 6.636, 10.175], [2.765, 4.144, 6.423], [6.256, 7.944, 6.928], [6.194, 4.764, 13.211], [5.154, 3.968, 15.716], [8.501, 5.274, 8.165], [7.756, 2.725, 13.003], [6.557, 0.323, 5.591], [7.849, 10.387, 6.521], [6.422, 10.434, 11.04], [7.744, 8.895, 18.0], [1.267, 0.123, 5.396], [1.234, 2.468, 10.006], [5.297, 0.058, 7.879], [2.272, 2.344, 8.739], [1.971, 1.234, 7.609], [5.749, 4.013, 7.105], [7.004, 6.656, 6.31], [8.225, 7.493, 18.664], [10.001, 2.222, 23.169], [7.289, 7.577, 20.037], [4.803, 7.408, 19.671], [0.598, 5.638, 19.374], [2.11, 9.203, 17.947], [3.603, 3.971, 23.595], [2.16, 7.47, 22.074], [4.751, 5.719, 23.162], [1.377, 2.423, 15.838], [10.397, 4.973, 17.419], [7.546, 6.098, 18.159], [9.999, 5.722, 23.177], [6.001, 5.72, 21.577], [6.043, 0.469, 23.543], [0.77, 2.206, 19.224], [5.586, 0.994, 14.552], [8.851, 7.473, 23.604], [1.903, 7.389, 19.925], [8.854, 0.478, 23.603], [1.949, 0.491, 19.872], [8.852, 3.97, 23.599], [4.75, 9.217, 23.167], [6.079, 9.305, 19.456], [0.75, 9.215, 21.592], [4.966, 1.897, 17.663], [7.476, 1.06, 14.011], [4.725, 9.197, 17.986], [0.794, 3.973, 23.542], [10.127, 0.158, 18.772], [9.504, 7.216, 14.382], [1.729, 3.977, 19.809], [3.278, 9.218, 21.78], [4.752, 0.505, 19.777], [3.447, 10.13, 13.756], [8.976, 3.557, 16.374], [8.53, 2.223, 21.78], [0.794, 0.472, 23.542], [7.416, 7.472, 22.07], [9.677, 3.786, 19.613], [3.603, 7.47, 23.594], [10.002, 9.221, 23.179], [3.506, 0.382, 18.192], [8.529, 9.224, 21.793], [3.275, 5.72, 21.778], [5.865, 5.72, 19.359], [0.757, 2.221, 21.586], [7.305, 4.014, 20.015], [7.24, 0.494, 19.911], [0.749, 5.725, 21.59], [3.282, 2.219, 21.785], [6.044, 3.977, 23.542], [6.016, 2.105, 19.395], [3.603, 0.468, 23.598], [4.012, 3.77, 17.319], [10.42, 8.394, 16.301], [2.392, 2.154, 17.805], [5.452, 6.468, 15.145], [7.417, 0.473, 22.075], [9.815, 7.457, 19.122], [8.528, 5.723, 21.789], [6.043, 7.466, 23.538], [3.444, 7.505, 18.118], [7.414, 3.973, 22.07], [0.75, 9.197, 19.449], [4.75, 2.22, 23.174], [3.366, 6.069, 14.078], [6.004, 2.226, 21.592], [10.417, 2.338, 17.365], [0.793, 7.472, 23.552], [6.004, 9.216, 21.585], [2.165, 3.97, 22.069], [2.166, 0.469, 22.071], [8.384, 3.622, 19.23], [10.316, 7.304, 15.531], [1.155, 5.422, 16.774], [4.481, 5.743, 17.786], [1.9, 9.185, 15.333], [8.392, 1.697, 15.742], [2.887, 3.342, 12.044], [2.131, 4.366, 16.448], [0.228, 5.412, 13.507], [3.43, 7.558, 15.954], [3.114, 2.158, 14.822], [4.9, 3.868, 19.261], [0.796, 0.497, 15.69], [7.649, 4.739, 15.454], [3.9, 5.144, 12.32], [7.9, 2.969, 18.124], [9.462, 0.002, 16.676], [4.884, 10.303, 11.512], [1.743, 6.262, 17.796], [4.065, 6.691, 15.07]]}, "structure_after_r2SCAN": {"cell_angstrom": [10.5, 10.5, 29.0], "elements": "Si O O O O O O Si O Si O O Si O Si Si O O O O O O O Si O Si Si Si O Si O O Si O Si O O O Si Si O O O O O O Si Si O O O O O O Si Si O O O O O Si Si O O O O Si O Si O Si Hf O O Hf O O Hf Hf Hf O O Hf O O Hf O O O O O O Hf Hf O O Hf O O O O O O O O Hf O O Hf O O Hf Hf O O Hf O O O O O O Hf O Hf O O O Hf O O O Hf Hf Hf Hf O O O O O Hf Hf B B B O Lu O O O Lu O O O O O Lu O Lu O O B", "tags": "11101010101011101001100101010110001111101001011000011100110100110100000121111222111222112121221211121112111222122122121122212111121221212121222211111111111111111111", "positions_angstrom": [[9.878, 8.541, 13.301], [2.477, 0.571, 11.603], [1.967, 6.109, 11.564], [4.388, 4.452, 6.281], [3.319, 8.398, 11.41], [7.135, 4.186, 6.214], [0.961, 8.797, 13.255], [8.097, 5.47, 6.59], [9.265, 4.876, 12.268], [2.338, 1.19, 6.026], [6.528, 1.213, 9.99], [5.652, 2.505, 7.659], [4.783, 6.517, 9.281], [5.19, 5.957, 10.682], [6.589, 4.896, 14.679], [0.326, 8.301, 8.651], [3.923, -0.052, 15.844], [5.387, 7.601, 8.259], [7.51, 8.94, 7.192], [7.62, 0.027, 12.063], [0.431, 3.411, 14.507], [2.685, 3.723, 7.994], [7.8, 0.941, 7.783], [8.312, 8.036, 10.491], [9.202, 10.196, 5.637], [7.925, 4.024, 12.162], [0.176, 9.542, 5.968], [2.38, 7.338, 10.62], [9.549, 5.746, 5.889], [2.497, 2.095, 11.045], [9.063, 8.16, 11.92], [5.148, 8.707, 5.997], [6.307, 1.23, 8.43], [0.181, 9.492, 7.583], [3.572, 9.906, 11.904], [7.498, 3.999, 10.536], [9.374, 8.297, 9.33], [3.2, 6.715, 9.278], [7.476, 5.171, 9.443], [5.132, 10.328, 6.253], [9.075, 9.676, 14.184], [1.743, 5.409, 6.053], [5.978, 4.854, 8.495], [1.364, 8.352, 9.858], [0.517, 6.892, 7.86], [3.553, 2.067, 9.747], [4.411, 0.652, 14.502], [0.481, 6.482, 6.286], [0.49, 7.967, 5.501], [2.345, 2.781, 5.568], [3.814, 0.568, 5.708], [7.024, 8.994, 10.204], [1.223, 6.091, 15.116], [7.676, 6.558, 10.208], [2.765, 4.144, 6.423], [6.256, 7.944, 6.928], [6.535, 4.62, 12.979], [5.564, 3.879, 15.403], [8.501, 5.274, 8.165], [8.098, 2.564, 12.777], [6.557, 0.323, 5.591], [7.849, 10.387, 6.521], [6.554, 10.371, 10.927], [8.332, 8.806, 17.542], [1.267, 0.123, 5.396], [1.211, 2.365, 9.983], [5.297, 0.058, 7.879], [2.272, 2.344, 8.739], [1.971, 1.234, 7.609], [5.749, 4.013, 7.105], [7.004, 6.656, 6.31], [8.787, 7.391, 18.21], [10.59, 2.129, 22.727], [7.871, 7.494, 19.586], [5.392, 7.33, 19.27], [1.16, 5.521, 18.933], [2.609, 9.076, 17.538], [4.192, 3.878, 23.154], [2.75, 7.377, 21.632], [5.341, 5.626, 22.72], [1.841, 2.253, 15.456], [10.899, 4.884, 17.0], [8.087, 6.01, 17.705], [10.588, 5.628, 22.736], [6.59, 5.627, 21.135], [6.632, 0.376, 23.101], [1.303, 2.087, 18.816], [5.979, 0.788, 14.277], [9.44, 7.38, 23.162], [2.481, 7.288, 19.49], [9.444, 0.385, 23.162], [2.515, 0.376, 19.455], [9.441, 3.877, 23.157], [5.339, 9.124, 22.726], [6.635, 9.219, 19.033], [1.34, 9.122, 21.15], [5.454, 1.808, 17.293], [7.861, 0.895, 13.794], [5.246, 9.114, 17.604], [1.383, 3.88, 23.1], [10.679, 0.066, 18.395], [9.876, 7.032, 14.11], [2.314, 3.883, 19.343], [3.868, 9.125, 21.338], [5.334, 0.405, 19.394], [3.748, 9.94, 13.521], [9.474, 3.426, 16.01], [9.119, 2.13, 21.338], [1.384, 0.379, 23.1], [8.005, 7.379, 21.628], [10.235, 3.69, 19.212], [4.192, 7.377, 23.152], [10.591, 9.128, 22.737], [4.028, 0.28, 17.853], [9.118, 9.131, 21.351], [3.864, 5.627, 21.337], [6.424, 5.629, 18.944], [1.347, 2.128, 21.144], [7.876, 3.979, 19.59], [7.824, 0.4, 19.458], [1.338, 5.632, 21.148], [3.871, 2.126, 21.343], [6.633, 3.884, 23.1], [6.58, 2.012, 18.974], [4.193, 0.375, 23.156], [4.45, 3.663, 17.03], [10.859, 8.194, 15.987], [2.892, 2.039, 17.41], [6.018, 6.41, 14.913], [8.006, 0.38, 21.634], [10.364, 7.357, 18.711], [9.117, 5.63, 21.347], [6.632, 7.373, 23.096], [3.978, 7.406, 17.765], [8.003, 3.88, 21.628], [1.268, 9.071, 19.033], [5.339, 2.127, 22.733], [3.962, 6.097, 13.764], [6.593, 2.133, 21.15], [10.925, 2.261, 16.998], [1.382, 7.379, 23.11], [6.593, 9.123, 21.143], [2.754, 3.876, 21.628], [2.755, 0.376, 21.629], [8.944, 3.528, 18.836], [10.772, 7.119, 15.183], [1.667, 5.298, 16.345], [4.973, 5.633, 17.444], [2.303, 9.025, 15.082], [8.834, 1.556, 15.459], [2.716, 3.327, 12.038], [2.605, 4.22, 16.031], [0.604, 5.18, 13.112], [3.997, 7.542, 15.635], [3.563, 2.016, 14.385], [5.455, 3.765, 18.901], [1.207, 0.348, 15.364], [8.104, 4.591, 15.12], [4.256, 4.848, 12.228], [8.437, 2.832, 17.768], [9.855, -0.177, 16.353], [5.008, 10.299, 11.336], [2.276, 6.15, 17.352], [4.649, 6.69, 14.778]]}, "run_times": ["melt and quench of 2 cells with the learned potential PET-MAD, 64 runs (164 atoms): 3,859 to 5,714 s each on 4 vCPUs (AMD EPYC, Intel Xeon).", "r²SCAN relaxation, 127 runs (164 atoms): 118 to 786 s each on 16 vCPUs (AMD EPYC, Intel Xeon).", "HSE06 single point, 4 runs (164 atoms): 453 to 815 s each on 16 vCPUs (AMD EPYC, Intel Xeon)."]}